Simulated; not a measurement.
{"formula": "Ba8MgIn2", "space_group": "C2/m", "property": "relaxed structure and formation energy", "method": {"name": "r²SCAN", "program": "dft", "known_error": "On alloys and other crystals with few anions or none in our tests, it missed measured formation enthalpies by 0.05 eV per atom and volumes by 1.5% on average. Its competing phases and elements may have used any of our builds. Put on one zero, their energies agreed within 0.13 meV per atom in nine of ten, but about one magnetic run in fifty ended in another state."}, "notes": ["A learned potential took the relaxation's first steps, and DFT finished it. No distortion of lower symmetry was looked for, except any that an order of spins or orbitals brings, so the crystal may be unstable against one.", "The hull is built from a list of measured and predicted phases of these elements, in the same method. Most of those were relaxed by a learned potential and then loosely by DFT, which in a few left the potential's cell as it was.", "The states at the Fermi level are averaged over about 0.1 eV.", "A label such as Ba1 counts that element's sites, in the structure's order.", "The formation energy is relative to bcc Ba, hcp Mg and tetragonal In.", "Our list of phases has no other structure of this formula, so none was compared."], "caution": "Some of these results are doubtful; see the notes after them.", "values": {"formation_energy_eV_per_atom": -0.258, "energy_above_hull_meV_per_atom": 9, "cohesive_energy_eV_per_atom": 2.33, "band_gap_eV": 0.0, "states_at_fermi_level_per_eV_per_atom": 0.72, "unenhanced_sommerfeld_coefficient_mJ_per_K2_per_mol_of_atoms": 1.69, "density_g_per_cm3": 4.2, "volume_Å3_per_atom": 48.66, "magnetic_order": "ferrimagnetic", "kind_of_order_is_decided_in_this_method": false, "net_moment_μB_per_formula_unit": 1.03, "dimensions_of_bonding": 3, "is_polar": false, "nearest_neighbours_Å": {"Ba–In": 3.53, "Ba–Mg": 3.76}, "neighbours": {"Ba1": "2 In at 3.78 Å, 1 Mg at 3.81 Å and 9 Ba at 4.09 to 4.73 Å", "Ba2": "3 In (1 at 3.54 and 2 at 3.86 Å), 1 Mg at 3.81 Å and 6 Ba at 4.09 to 4.19 Å", "Ba3": "3 In (1 at 3.53 and 2 at 3.95 Å) and 6 Ba (1 at 4.11, 2 at 4.14 and 3 at 4.16 Å)", "Ba4": "1 In at 3.61 Å, 2 Mg at 3.76 Å and 10 Ba at 4.19 to 4.79 Å", "Mg": "8 Ba (4 at 3.76 and 4 at 3.81 Å) [cube]", "In": "9 Ba at 3.53 to 3.95 Å"}, "lowest_mixture_of_other_formulas": [{"formula": "Ba28In11", "space_group": "Imm2", "share_of_atoms": 0.645, "formation_energy_eV_per_atom": -0.395, "structure_is_by_analogy": true}, {"formula": "Ba", "share_of_atoms": 0.219}, {"formula": "BaMg2", "space_group": "P6_3/mmc", "share_of_atoms": 0.136, "formation_energy_eV_per_atom": -0.097, "structure_is_from": "the Materials Project"}], "energy_above_that_mixture_meV_per_atom": 9}, "structure": {"cell": {"a": 21.628, "b": 6.084, "c": 8.626, "beta": 109.41}, "sites": [["Ba", "4i", 0.102, 0, 0.4555], ["Ba", "4i", 0.1698, 0, 0.9588], ["Ba", "4i", 0.301, 0, 0.6986], ["Ba", "4i", 0.4687, 0, 0.2185], ["Mg", "2a", 0, 0, 0], ["In", "4i", 0.3158, 0, 0.303]], "relaxed_in": "r²SCAN", "before_relaxation": {"source": "a calculated one from the Alexandria database", "space_group": "C2/m", "cell": {"a": 21.577, "b": 6.091, "c": 8.615, "beta": 109.2}, "sites": [["Ba", "4i", 0.1007, 0, 0.4542], ["Ba", "4i", 0.1685, 0, 0.9578], ["Ba", "4i", 0.3012, 0, 0.6998], ["Ba", "4i", 0.4688, 0, 0.2193], ["Mg", "2a", 0, 0, 0], ["In", "4i", 0.315, 0, 0.3007]]}}, "notes_on_the_results": {"notes": ["The relaxed crystal is itself among the listed phases, one from Alexandria.", "The magnetic order is undecided, since a rougher run with opposed spins, which are slight within the atomic spheres, ended near or below parallel spins and wasn't followed up. DFT often gives a metal weak moments that the real one lacks, so this one's may not be real."]}, "run_times": {"relaxation_and_ground_state": ["The learned potential PET-MAD, first guess at the structure, which DFT may not use (11 atoms): 15 s on 4 vCPUs (AMD EPYC).", "r²SCAN single point (11 atoms, 24 k-points, spin-polarised): 30 s on 4 vCPUs (AMD EPYC).", "r²SCAN single point, 13 runs (light settings): from 7 s (11 atoms, 96 k-points) to 84 s (22 atoms, 60 k-points, spin-polarised) on 16 vCPUs (AMD EPYC), summing to 7.8 min.", "r²SCAN relaxation, 7 runs (11 atoms): from 17 s (80 k-points, 6 steps) to 66 s (80 k-points, spin-polarised, 6 steps) on 16 vCPUs (AMD EPYC), summing to 4.0 min.", "r²SCAN single point with band energies (11 atoms, 200 k-points, bands at 142 k-points, spin-polarised): 68 s on 16 vCPUs (AMD EPYC).", "Together these used 3.5 vCPU-hours."]}}